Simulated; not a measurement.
{"material": "P2₁/m MoTe₂(001) on P6/mmm SrPd₅(10-10)", "family": "joints between two conductors", "design": {"substrate": "SrPd5", "film": "MoTe2 P2_1/m", "fit": 1}, "method": "One abrupt interface between two stoichiometric slabs in vacuum, at 0 K, with the film strained to the substrate. Indices are on the axes of each space group's standard setting. Each crystal was relaxed beforehand in r²SCAN+rVV10 in VASP. The learned potential PET-MAD ranked its faces and endings, and with D3 chose the arrangement, and but for magnetic metals and some other magnets set the film's thinning and inner displacements and each slab's far face, which DFT holds as they are. r²SCAN+rVV10 in our DFT code (PAW, 480 eV, dipole correction) relaxed up to 6 Å on each side of the interface, and the same atoms of each slab alone, for up to three pairs of endings. The values are those of the pair with the highest work of separation less the cost of its two cuts, which is the potential's less what the bare slabs gain in DFT.", "check_against_measurements": {"summary": "The works were compared with published values for 30 pairs. The 6 pairs of solid elements, whose values rest on estimated surface energies, were 0.27 J/m² off (root mean square), but the 24 of a metal on a carbide, nitride or boride, mostly measured as liquid drops and then raised by 28% (the median by which the solid metals' calculated surface energies exceed their liquids' measured surface tensions), were 1.3 J/m² too high on average, and their differences hardly beat predicting none (1.15 against 1.26 J/m²). The work functions of 41 faces, nearly all of elements, were 0.31 eV off, and 0.11 eV too low on average. Works between other compounds, and the distance, are unchecked. About a fifth of the library was added after this comparison: most of its magnets, ordered alloys and semimetals, every crystal of over 24 atoms, and those with Pr, Nd or a noble gas.", "properties": {"work of separation": {"bar": "missed, with an error in a change of 1.18 J/m², against a bar of 0.45 and 1.44 for predicting no change", "least_change_taken_as_resolved": "1.45 J/m²"}, "contact potential": {"bar": "missed, with an error in a change of 0.41 eV, against a bar of 0.30 and 0.82 for predicting no change", "least_change_taken_as_resolved": "0.45 eV"}}}, "warnings": ["Nothing tests how far the two crystals would react in time, or whether this interface could be grown. Other faces, endings or oxygen contents can give very different values."], "caution": "Some of these results are doubtful; see the notes after them.", "substrate": {"formula": "SrPd5", "space_group": "P6/mmm", "lattice_lengths_A": [5.387, 5.387, 4.39], "face": "(10-10)", "cells_in_the_ending": 1, "outer_planes_before_relaxing": "Pd, Pd₂ at 0.8 Å, Pd at 1.6 Å", "on_the_relaxed_bare_face": "each element's outermost atom lies at a depth of 0.0 Å for Pd and 2.9 Å for Sr", "bare_work_function_eV": 5.32}, "film": {"formula": "MoTe2", "space_group": "P2_1/m", "lattice_lengths_A": [6.331, 3.497, 14.167], "face": "(001)", "cells_in_the_ending": 1, "outer_planes_before_relaxing": "Te, Te at 0.6 Å, Mo₂ at 2.1 Å", "on_the_relaxed_bare_face": "each element's outermost atom lies at a depth of 0.0 Å for Te and 1.9 Å for Mo", "note": "The lattice lengths are the unstrained crystal's, and the bare levels the strained film's.", "bare_work_function_eV": 4.74}, "fit": "6 cells of MoTe₂(001) on 6 of SrPd₅(10-10), with [010] along [1-210], in 141.9 Å² and 180 atoms; the film is strained by +4.0% and +2.7% in the plane and −4.2% along its normal", "values": {"work_of_separation_J_per_m2": 1.48, "shortest_distance_across_A": 2.5, "contact_potential_eV": -0.58}, "standard_errors": {"work_of_separation_J_per_m2": 0.01, "contact_potential_eV": 0.01}, "definitions": {"work_of_separation_J_per_m2": "The energy to part the interface into two relaxed slabs, with the film still strained.", "shortest_distance_across_A": "The shortest distance between an atom of the substrate and one of the film.", "contact_potential_eV": "The film's work function less the substrate's, on the bare faces that join.", "standard_errors": "Rough allowances for tied endings, a field in a slab, charge in r²SCAN's bands or a semimetal's gap on the k-mesh. They aren't statistical, and leave out the method's own error."}, "search": ["the learned potential PET-MAD, with D3's dispersion, relaxed 32 placings of 4 pairs of endings, and has a work of separation of 1.66 J/m² for this one", "SrPd₅ ends, before relaxing and in one cell of its face, in Pd, Pd₂ at 0.8 Å, Pd at 1.6 Å", "MoTe₂ ends, before relaxing and in one cell of its face, in Te, Te at 0.6 Å, Mo₂ at 2.1 Å"], "other_endings": ["in the same DFT with MoTe₂ ending in another arrangement of the same planes, which ranks 0.01 J/m² behind: contact potential −0.55 eV and work of separation 1.47 J/m², with a bare work function of 4.76 eV for MoTe₂ and Te–Pd nearest across (its joined cell's furthest atom, of Pd, moved 0.97 Å)", "in the same DFT with SrPd₅ ending in SrPd, Pd at 1.6 Å, Pd₂ at 2.3 Å and MoTe₂ ending in another arrangement of the same planes, which ranks 0.11 J/m² behind: contact potential +1.73 eV and work of separation 1.37 J/m², with a bare work function of 3.03 eV for SrPd₅, a bare work function of 4.76 eV for MoTe₂ and Te–Pd nearest across (its joined cell's furthest atom, of Te, moved 0.44 Å)", "another pair of endings ties with the first, in this ranking or in the potential's alone, so its values could have come first"], "bonding": "shortest distance across 2.50 Å (Te–Pd, the film's atom first); contacts within 1.17 times their covalent radii and 0.7 Å of both atoms' shortest: Te–Pd 21.8 per nm² at 2.50–3.21 Å, Mo–Pd 2.1 per nm² at 3.11–3.27 Å", "structure": {"cell_A": [[0.0, 10.775, 0.0], [-13.171, 0.0, 0.0], [0.0, 0.0, 38.4]], "symbols": "Sr Pd Pd Pd Pd Pd Sr Pd Pd Pd Pd Pd Sr Pd Pd Pd Pd Pd Sr Pd Pd Pd Pd Pd Sr Pd Pd Pd Pd Pd Sr Pd Pd Pd Pd Pd Sr Pd Pd Pd Pd Pd Sr Pd Pd Pd Pd Pd Sr Pd Pd Pd Pd Pd Sr Pd Pd Pd Pd Pd Sr Pd Pd Pd Pd Pd Sr Pd Pd Pd Pd Pd Sr Pd Pd Pd Pd Pd Sr Pd Pd Pd Pd Pd Sr Pd Pd Pd Pd Pd Sr Pd Pd Pd Pd Pd Sr Pd Pd Pd Pd Pd Sr Pd Pd Pd Pd Pd Te Te Mo Mo Te Te Te Te Mo Mo Te Te Te Te Mo Mo Te Te Te Te Mo Mo Te Te Te Te Mo Mo Te Te Te Te Mo Mo Te Te Te Te Mo Mo Te Te Te Te Mo Mo Te Te Te Te Mo Mo Te Te Te Te Mo Mo Te Te Te Te Mo Mo Te Te Te Te Mo Mo Te Te", "substrate_atoms": 108, "positions_from_the_learned_potential_A": [[-8.78, 2.69, 7.1], [-6.59, 5.39, 6.95], [-8.78, 10.77, 8.5], [-6.58, 1.35, 9.28], [-6.58, 4.04, 9.28], [-8.78, 2.69, 10.09], [-8.78, 5.39, 11.62], [-6.59, 2.69, 11.61], [-8.78, 2.69, 13.15], [-6.59, 4.04, 13.93], [-6.59, 1.35, 13.93], [-8.78, 5.39, 14.66], [-8.81, 2.72, 16.1], [-6.64, 5.38, 16.28], [-8.72, 10.75, 17.92], [-6.24, 1.37, 18.87], [-6.56, 4.04, 18.64], [-8.77, 2.48, 18.9], [-8.78, 8.08, 7.1], [-6.59, 10.77, 6.95], [-8.78, 5.39, 8.5], [-6.58, 6.73, 9.28], [-6.58, 9.42, 9.28], [-8.78, 8.08, 10.09], [-8.78, 0.0, 11.62], [-6.59, 8.08, 11.61], [-8.78, 8.08, 13.15], [-6.59, 9.43, 13.93], [-6.59, 6.73, 13.93], [-8.79, 10.76, 14.75], [-8.75, 8.02, 16.13], [-6.63, 0.01, 16.32], [-8.83, 5.28, 17.98], [-6.64, 6.72, 18.63], [-6.36, 9.43, 18.83], [-8.82, 8.21, 18.95], [-4.39, 2.69, 7.1], [-2.2, 5.39, 6.95], [-4.39, 10.77, 8.5], [-2.19, 1.35, 9.28], [-2.19, 4.04, 9.28], [-4.39, 2.69, 10.09], [-4.39, 5.39, 11.62], [-2.2, 2.69, 11.61], [-4.39, 2.69, 13.15], [-2.2, 4.04, 13.93], [-2.2, 1.35, 13.93], [-4.42, 5.39, 14.72], [-4.49, 2.71, 16.33], [-2.2, 5.36, 16.15], [-4.4, 10.71, 17.65], [-2.46, 1.48, 18.48], [-2.02, 4.09, 18.38], [-4.19, 3.63, 19.83], [-4.39, 8.08, 7.1], [-2.2, 10.77, 6.95], [-4.39, 5.39, 8.5], [-2.19, 6.73, 9.28], [-2.19, 9.42, 9.28], [-4.39, 8.08, 10.09], [-4.39, 0.0, 11.62], [-2.2, 8.08, 11.61], [-4.39, 8.08, 13.15], [-2.2, 9.43, 13.93], [-2.2, 6.73, 13.93], [-4.4, 0.0, 14.75], [-4.49, 8.06, 16.31], [-2.17, 0.0, 16.23], [-4.4, 5.42, 17.8], [-2.16, 6.78, 18.28], [-2.35, 9.41, 18.58], [-4.35, 7.5, 19.76], [-13.17, 2.69, 7.1], [-10.98, 5.39, 6.95], [-13.17, 10.77, 8.5], [-10.98, 1.35, 9.28], [-10.97, 4.04, 9.28], [-13.17, 2.69, 10.09], [-13.17, 5.39, 11.62], [-10.98, 2.69, 11.61], [0.0, 2.69, 13.15], [-10.98, 4.04, 13.93], [-10.98, 1.35, 13.93], [-13.13, 5.38, 14.74], [-13.09, 2.69, 16.32], [-10.89, 5.39, 16.3], [-0.1, 0.02, 17.91], [-11.06, 1.3, 18.68], [-11.13, 3.96, 18.71], [-0.15, 2.34, 19.57], [-13.17, 8.08, 7.1], [-10.98, 10.77, 6.95], [-13.17, 5.39, 8.5], [-10.98, 6.73, 9.28], [-10.97, 9.42, 9.28], [-13.17, 8.08, 10.09], [-13.17, 0.0, 11.62], [-10.98, 8.08, 11.61], [0.0, 8.08, 13.15], [-10.98, 9.43, 13.93], [-10.98, 6.73, 13.93], [-13.16, 0.03, 14.7], [-13.11, 8.14, 16.2], [-10.99, 10.77, 16.31], [-13.09, 5.51, 17.69], [-10.98, 6.65, 18.83], [-11.03, 9.47, 18.66], [-13.17, 8.14, 19.23], [-5.6, 3.81, 31.45], [-8.92, 2.02, 30.86], [-4.9, 2.02, 29.54], [-7.3, 3.82, 29.37], [-3.29, 3.81, 28.09], [-6.62, 2.02, 27.47], [-2.59, 1.96, 24.77], [-5.96, 3.68, 24.27], [-3.46, 3.55, 22.85], [-7.65, 1.97, 22.69], [-5.15, 1.89, 21.41], [-8.18, 3.9, 20.86], [-12.19, 3.81, 31.45], [-2.33, 2.02, 30.86], [-11.48, 2.02, 29.54], [-0.72, 3.82, 29.37], [-9.87, 3.81, 28.09], [-0.03, 2.02, 27.47], [-9.48, 2.05, 24.62], [-12.66, 3.89, 23.97], [-10.03, 4.04, 22.79], [-0.93, 1.8, 22.65], [-11.46, 2.03, 21.38], [-1.65, 3.9, 20.96], [-5.6, 7.41, 31.45], [-8.92, 5.61, 30.86], [-4.9, 5.61, 29.54], [-7.3, 7.41, 29.37], [-3.29, 7.4, 28.09], [-6.62, 5.62, 27.47], [-2.82, 5.62, 24.6], [-6.07, 7.48, 24.17], [-3.53, 7.65, 22.84], [-7.53, 5.4, 22.9], [-5.0, 5.54, 21.59], [-7.98, 7.38, 21.16], [-12.19, 7.41, 31.45], [-2.33, 5.61, 30.86], [-11.48, 5.61, 29.54], [-0.72, 7.41, 29.37], [-9.87, 7.4, 28.09], [-0.03, 5.62, 27.47], [-9.37, 5.63, 24.85], [-12.58, 7.46, 24.16], [-9.98, 7.4, 22.89], [-1.0, 5.89, 22.67], [-11.59, 5.72, 21.28], [-1.89, 7.45, 20.77], [-5.6, 0.22, 31.45], [-8.92, 9.2, 30.86], [-4.9, 9.2, 29.54], [-7.3, 0.22, 29.37], [-3.29, 0.22, 28.09], [-6.62, 9.21, 27.47], [-2.68, 9.26, 24.77], [-5.99, 0.29, 24.25], [-3.41, 0.24, 22.83], [-7.6, 9.48, 22.78], [-5.16, 9.36, 21.38], [-8.35, 0.24, 20.66], [-12.19, 0.22, 31.45], [-2.33, 9.2, 30.86], [-11.48, 9.2, 29.54], [-0.72, 0.22, 29.37], [-9.87, 0.22, 28.09], [-0.03, 9.21, 27.47], [-9.33, 9.2, 24.81], [-12.55, 0.15, 24.16], [-10.0, 0.06, 22.79], [-0.99, 9.2, 22.64], [-11.56, 9.13, 21.29], [-1.75, 0.19, 20.7]], "relaxed_positions_A": [[-8.78, 2.69, 7.1], [-6.59, 5.39, 6.95], [-8.78, 10.77, 8.5], [-6.58, 1.35, 9.28], [-6.58, 4.04, 9.28], [-8.78, 2.69, 10.09], [-8.78, 5.39, 11.62], [-6.59, 2.69, 11.61], [-8.78, 2.69, 13.15], [-6.59, 4.04, 13.93], [-6.59, 1.35, 13.93], [-8.78, 5.38, 14.68], [-8.79, 2.71, 16.12], [-6.64, 5.37, 16.28], [-8.71, 10.76, 17.97], [-6.28, 1.34, 18.88], [-6.55, 4.01, 18.61], [-8.77, 2.52, 18.9], [-8.78, 8.08, 7.1], [-6.59, 10.77, 6.95], [-8.78, 5.39, 8.5], [-6.58, 6.73, 9.28], [-6.58, 9.42, 9.28], [-8.78, 8.08, 10.09], [-8.78, 0.0, 11.62], [-6.59, 8.08, 11.61], [-8.78, 8.08, 13.15], [-6.59, 9.43, 13.93], [-6.59, 6.73, 13.93], [-8.79, 10.76, 14.77], [-8.74, 8.02, 16.12], [-6.62, 0.01, 16.32], [-8.84, 5.27, 18.01], [-6.64, 6.69, 18.63], [-6.34, 9.39, 18.8], [-8.79, 8.2, 18.89], [-4.39, 2.69, 7.1], [-2.2, 5.39, 6.95], [-4.39, 10.77, 8.5], [-2.19, 1.35, 9.28], [-2.19, 4.04, 9.28], [-4.39, 2.69, 10.09], [-4.39, 5.39, 11.62], [-2.2, 2.69, 11.61], [-4.39, 2.69, 13.15], [-2.2, 4.04, 13.93], [-2.2, 1.35, 13.93], [-4.41, 5.39, 14.74], [-4.47, 2.71, 16.32], [-2.19, 5.35, 16.16], [-4.39, 10.73, 17.64], [-2.46, 1.48, 18.5], [-2.04, 4.09, 18.39], [-4.22, 3.72, 19.89], [-4.39, 8.08, 7.1], [-2.2, 10.77, 6.95], [-4.39, 5.39, 8.5], [-2.19, 6.73, 9.28], [-2.19, 9.42, 9.28], [-4.39, 8.08, 10.09], [-4.39, 0.0, 11.62], [-2.2, 8.08, 11.61], [-4.39, 8.08, 13.15], [-2.2, 9.43, 13.93], [-2.2, 6.73, 13.93], [-4.4, 0.0, 14.73], [-4.48, 8.07, 16.31], [-2.17, -0.0, 16.24], [-4.39, 5.41, 17.77], [-2.15, 6.78, 18.27], [-2.37, 9.4, 18.63], [-4.36, 7.44, 19.8], [-13.17, 2.69, 7.1], [-10.98, 5.39, 6.95], [-13.17, 10.77, 8.5], [-10.98, 1.35, 9.28], [-10.97, 4.04, 9.28], [-13.17, 2.69, 10.09], [-13.17, 5.39, 11.62], [-10.98, 2.69, 11.61], [0.0, 2.69, 13.15], [-10.98, 4.04, 13.93], [-10.98, 1.35, 13.93], [-13.13, 5.38, 14.73], [-13.09, 2.68, 16.34], [-10.89, 5.4, 16.31], [-0.11, 0.02, 17.92], [-11.05, 1.32, 18.66], [-11.12, 4.01, 18.95], [-0.16, 2.35, 19.58], [-13.17, 8.08, 7.1], [-10.98, 10.77, 6.95], [-13.17, 5.39, 8.5], [-10.98, 6.73, 9.28], [-10.97, 9.42, 9.28], [-13.17, 8.08, 10.09], [-13.17, 0.0, 11.62], [-10.98, 8.08, 11.61], [0.0, 8.08, 13.15], [-10.98, 9.43, 13.93], [-10.98, 6.73, 13.93], [-13.16, 0.03, 14.7], [-13.12, 8.13, 16.2], [-10.99, 10.77, 16.31], [-13.07, 5.46, 17.74], [-10.96, 6.7, 18.82], [-11.02, 9.5, 18.67], [-13.16, 8.16, 19.18], [-5.55, 3.83, 31.5], [-8.87, 2.03, 30.91], [-4.85, 2.03, 29.59], [-7.26, 3.83, 29.42], [-3.24, 3.83, 28.14], [-6.57, 2.04, 27.52], [-2.61, 1.96, 24.83], [-5.97, 3.71, 24.28], [-3.43, 3.56, 22.9], [-7.67, 2.0, 22.7], [-5.16, 1.91, 21.41], [-8.19, 3.93, 20.88], [-12.14, 3.83, 31.5], [-2.29, 2.03, 30.91], [-11.43, 2.03, 29.59], [-0.67, 3.83, 29.42], [-9.82, 3.83, 28.14], [0.02, 2.04, 27.52], [-9.53, 2.06, 24.61], [-12.69, 3.9, 23.99], [-10.05, 4.07, 22.8], [-0.98, 1.8, 22.69], [-11.48, 2.03, 21.39], [-1.67, 3.89, 20.98], [-5.55, 7.42, 31.5], [-8.87, 5.62, 30.91], [-4.85, 5.62, 29.59], [-7.26, 7.42, 29.42], [-3.24, 7.42, 28.14], [-6.57, 5.63, 27.52], [-2.83, 5.64, 24.64], [-6.07, 7.5, 24.2], [-3.5, 7.65, 22.88], [-7.54, 5.43, 22.92], [-5.01, 5.56, 21.64], [-8.02, 7.39, 21.14], [-12.14, 7.42, 31.5], [-2.29, 5.62, 30.91], [-11.43, 5.62, 29.59], [-0.67, 7.42, 29.42], [-9.82, 7.42, 28.14], [0.02, 5.63, 27.52], [-9.38, 5.63, 24.87], [-12.58, 7.47, 24.16], [-9.98, 7.42, 22.92], [-1.04, 5.9, 22.69], [-11.6, 5.71, 21.25], [-1.86, 7.47, 20.77], [-5.55, 0.24, 31.5], [-8.87, 9.22, 30.91], [-4.85, 9.21, 29.59], [-7.26, 0.24, 29.42], [-3.24, 0.24, 28.14], [-6.57, 9.22, 27.52], [-2.71, 9.27, 24.8], [-6.0, 0.3, 24.26], [-3.42, 0.26, 22.87], [-7.6, 9.48, 22.78], [-5.15, 9.36, 21.37], [-8.34, 0.26, 20.69], [-12.14, 0.24, 31.5], [-2.29, 9.22, 30.91], [-11.43, 9.21, 29.59], [-0.67, 0.24, 29.42], [-9.82, 0.24, 28.14], [0.02, 9.22, 27.52], [-9.33, 9.21, 24.84], [-12.55, 0.16, 24.17], [-10.01, 0.04, 22.8], [-1.03, 9.2, 22.67], [-11.6, 9.16, 21.3], [-1.78, 0.19, 20.74]], "largest_force_eV_per_A": 0.045}, "notes_on_the_results": {"warnings": ["MoTe₂ has few states at its Fermi level, which its faces, strain or doping can therefore move, and it's calculated without spin–orbit coupling."]}, "run_times": ["structure search with the learned potential PET-MAD and D3 (180 atoms): 341 s on 16 vCPUs (AMD EPYC).", "r²SCAN+rVV10 relaxation of a slab in our DFT code, 7 runs (72 to 180 atoms): 86 to 1,837 s each on 16 vCPUs (AMD EPYC, Intel Xeon).", "r²SCAN+rVV10 single point of a slab in our DFT code, 5 runs (108 to 180 atoms): 447 to 1,183 s each on 60 vCPUs (Intel Xeon).", "r²SCAN+rVV10 single point of a slab in our DFT code, 2 runs (72 atoms): 138 to 296 s each on 16 vCPUs (AMD EPYC)."]}